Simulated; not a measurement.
{"formula": "CsPuP2S7", "space_group": "P2_1/c", "property": "refractive index and optical absorption", "method": {"name": "r²SCAN+rVV10 by independent particles, moved to HSE06's gap, without excitons, local fields, phonons or spin–orbit coupling", "program": "dft", "known_error": "We have no test on magnets, and in our tests on 54 other crystals with direct gaps over 1.2 eV, it missed the refractive index measured below the gap by 3% on average."}, "notes": ["Spin–orbit coupling, which is left out, splits a partly filled f shell, and may change the gap and this spectrum markedly.", "The onsets share the error of HSE06's gap. We have no test on such magnets, and in our tests on four magnetic dioxides of actinides HSE06 missed the measured gap by 0.3 eV on average.", "Coordinates of k are in the reciprocal axes of the conventional cell.", "The remaining notes are on the crystal's structure and ground state.", "A partly filled 5f shell has several states in r²SCAN, and a calculation can end in one that is up to 0.1 eV per atom above the lowest, with another gap and another ranking of the magnetic orders.", "r²SCAN puts the filled 5f levels of plutonium too high and the empty ones too low, so the real gap may be much wider than r²SCAN's.", "With spin–orbit coupling a gap in r²SCAN+rVV10 is usually too narrow, so it needn't be nearer the real one than the gap without.", "r²SCAN+rVV10 can choose the wrong magnetic order, or give one to a crystal that really has none."], "caution": "Some of these results are doubtful; see the notes after them.", "values": {"refractive_index_at_long_wavelengths": 2.09, "electronic_permittivity": 4.36, "refractive_index_at_589_nm": 2.14, "refractive_index_at_589_nm_by_polarisation": {"at 5° from a": 2.1, "along b": 2.14, "nearly perpendicular to the ab plane": 2.19}, "birefringence_at_long_wavelengths": 0.072, "birefringence_at_589_nm": 0.085, "abbe_number": 26, "onset_of_direct_absorption_at_1_per_μm_eV": 3.2, "onset_above_band_gap_eV": 0.03, "onset_of_direct_absorption_at_10_per_μm_eV": 5.09, "direct_absorption_at_589_nm_per_μm": 0, "efficiency_of_an_ideal_solar_cell_0.5_μm_thick_by_direct_absorption_percent": 1.9}, "structure": {"cell": {"a": 10.141, "b": 12.497, "c": 9.018, "beta": 91.17}, "sites": [["Cs", "4e", 0.0978, 0.1997, 0.1351], ["Pu", "4e", 0.3654, 0.6405, 0.6057], ["P", "4e", 0.2409, 0.6037, 0.9749], ["P", "4e", 0.3208, 0.0357, 0.8005], ["S", "4e", 0.1454, 0.5617, 0.786], ["S", "4e", 0.1543, 0.7071, 0.1127], ["S", "4e", 0.1768, 0.5258, 0.4252], ["S", "4e", 0.2602, 0.0509, 0.5736], ["S", "4e", 0.3577, 0.1906, 0.8537], ["S", "4e", 0.4185, 0.6671, 0.9252], ["S", "4e", 0.4835, 0.5581, 0.3213]], "relaxed_in": "r²SCAN+rVV10", "starting_structure": "a measured one from the Crystallography Open Database"}, "ground_state": {"method": "r²SCAN+rVV10", "program": "dft", "energy_above_hull_meV_per_atom": 0, "magnetic_order": "ferromagnetic", "kind_of_order_is_decided_in_this_method": false}, "notes_on_the_results": {"notes": ["Every transition is moved up by 2.25 eV, which makes the least direct gap 3.19 eV, as in HSE06. The band gap in HSE06 is 3.17 eV, and without phonons nothing is absorbed between the two.", "The transition across r²SCAN+rVV10's least direct gap, at a point near k = (0.5, 0, −0.17), is forbidden or nearly so: its Kane energy 2|p|²/m is under 0.01 eV. The first transition at that point whose mean Kane energy is 1 eV or more lies 2.76 eV higher.", "The polarisations' onsets lie close together: their spread, from where one reaches 1 per μm to where all do, is 0.04 eV.", "Up to 10 eV, the mean ε₂, smoothed by 0.1 eV, has peaks of 0.31 at 3.4 eV and 5.8 at 7.7 eV.", "Sunlight (AM1.5G) offers 1.1 mA/cm² above the band gap of 3.17 eV, of which a film 500 nm thick on a mirror, with no reflection at its front, absorbs 0.7. With only the radiative loss of a perfect absorber with that gap, a film's efficiency would be 1.9%. That is as uncertain as the absorption near the edge.", "The shift exceeds the gap that it corrects, so the strength of the absorption near the edge is uncertain. Where that absorption is strong, the index is uncertain too, even at long wavelengths. In a magnet one shift for all transitions is crude, and those within an ion's own shell, which colour many such crystals, are missing. With Pu, spin–orbit coupling could lower the edge by anything from almost nothing to about 1.2 eV, and no value from this spectrum is corrected for that. If p, d or f levels of Pu form a band edge, spin–orbit coupling mixes them, which can brighten a weak or forbidden transition, though not one that parity forbids. r²SCAN+rVV10 misplaces the f levels of Pu, so the transitions from or to them are unreliable.", "The remaining notes are on the crystal's structure and ground state.", "The ground state's moments on plutonium are the spins alone, without the orbital moments that spin–orbit coupling brings. The real moments on plutonium, and their order, may be quite different, or they may vanish.", "The magnetic order is undecided, since the lowest states are too close to rank with confidence.", "The ground state's band edges weren't searched for again with spin–orbit coupling, so its gap with that may be too wide."]}, "run_times": {"this_property": ["HSE06 single point with band energies, 2 runs (44 atoms, 4 k-points, bands at 8 k-points, spin-polarised): 24 to 27 min each on 32 vCPUs (AMD EPYC).", "PBEsol+U single point, 2 runs (44 atoms, 4 k-points, spin-polarised): 80 s to 3.7 min each on 4 vCPUs (AMD EPYC).", "PBEsol+U search for the lowest filling of the orbitals (44 atoms, 4 k-points, spin-polarised, light settings): 4.0 min on 16 vCPUs (AMD EPYC).", "r²SCAN+rVV10 single point with independent-particle optics, 2 runs (44 atoms, 32 k-points, spin-polarised): 5.5 min (1 k-point for the optics, 114 empty bands) and 1.7 h (253 empty bands, k·p interpolation between the k-points) on 16 vCPUs (AMD EPYC).", "Together these used 58 vCPU-hours."]}}